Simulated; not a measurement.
{"formula": "C10H10O3", "space_group": "P-1", "property": "band gap", "method": {"name": "HSE06, without phonons or spin–orbit coupling, but for the values that name the coupling", "program": "dft", "known_error": ""}, "notes": ["Coordinates of k are in the reciprocal axes of the conventional cell."], "structure": {"cell": {"a": 4.683, "b": 8.117, "c": 11.481, "alpha": 110.32, "beta": 91.41, "gamma": 96.2}, "sites": [["C", "2i", 0.0166, 0.0231, 0.2556], ["C", "2i", 0.0728, 0.1023, 0.6898], ["C", "2i", 0.1361, 0.9868, 0.854], ["C", "2i", 0.2432, 0.5031, 0.14], ["C", "2i", 0.2595, 0.1577, 0.3048], ["C", "2i", 0.3038, 0.232, 0.7412], ["C", "2i", 0.3255, 0.6762, 0.5521], ["C", "2i", 0.3653, 0.1156, 0.9066], ["C", "2i", 0.4278, 0.1887, 0.409], ["C", "2i", 0.4514, 0.2394, 0.8507], ["H", "2i", 0.0434, 0.8973, 0.3929], ["H", "2i", 0.0626, 0.4192, 0.0791], ["H", "2i", 0.0702, 0.8909, 0.8977], ["H", "2i", 0.0961, 0.4901, 0.587], ["H", "2i", 0.18, 0.5587, 0.2353], ["H", "2i", 0.3119, 0.2421, 0.2507], ["H", "2i", 0.3674, 0.3265, 0.6966], ["H", "2i", 0.3915, 0.1123, 0.4693], ["H", "2i", 0.4235, 0.4271, 0.1376], ["H", "2i", 0.482, 0.1252, 0.9919], ["O", "2i", 0.1713, 0.6535, 0.4568], ["O", "2i", 0.2732, 0.58, 0.6231], ["O", "2i", 0.3227, 0.6398, 0.0909]], "relaxed_in": "r²SCAN+rVV10", "starting_structure": "a measured one from the Crystallography Open Database"}, "values": {"band_gap_eV": 3.05, "gap_type": "indirect", "valence_top_at": "zone-boundary point k = (0.5, −0.5, 0.5)", "conduction_bottom_at": "zone-boundary point k = (0, 0.5, 0)", "least_direct_gap_eV": 3.18, "least_direct_gap_at": "zone-boundary point k = (0.5, −0.5, 0.5)", "band_gap_with_spin_orbit_eV": 3.05}, "ground_state": {"method": "r²SCAN+rVV10", "program": "dft", "energy_above_hull_meV_per_atom": 195, "band_gap_eV": 2.39, "magnetic_order": "none"}, "notes_on_the_results": {"notes": ["Spin–orbit coupling doesn't change the gap in r²SCAN on this structure, and so is taken not to change HSE06's.", "The remaining notes are on the crystal's structure and ground state.", "Its volume ends 9% smaller than in the measured structure from which it began. The calculation leaves out thermal and zero-point expansion."]}, "run_times": {"this_property": ["HSE06 single point with band energies (46 atoms, 30 k-points, bands at 7 k-points): 14 s on 32 vCPUs (AMD EPYC).", "r²SCAN single point, 2 runs (46 atoms): 8 s (30 k-points) and 18 s (112 k-points) on 16 vCPUs (Intel Xeon).", "r²SCAN single point with band energies, 3 runs (46 atoms, 30 k-points): from 8 s (bands at 59 k-points) to 29 s (bands at 125 k-points) on 16 vCPUs, summing to 54 s.", "r²SCAN+SOC single point with band energies (46 atoms, 30 k-points, with a search for the band edges over many further k-points): 32 s on 16 vCPUs (Intel Xeon).", "Together these used 37 vCPU-minutes.", "Of these, the runs added for a study of the band edges with spin–orbit coupling (methods run: r²SCAN, r²SCAN+SOC) used 30 vCPU-minutes.", "A calculation may also rest on runs that weren't added for it."]}}